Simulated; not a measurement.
{"formula": "Pd2InSi", "space_group": "Pmmn", "property": "relaxed structure and formation energy", "method": {"name": "r²SCAN", "program": "dft", "known_error": "On alloys and other crystals with few anions or none in our tests, it missed measured formation enthalpies by 0.05 eV per atom and volumes by 1.5% on average. Its competing phases and elements may have used any of our builds. Put on one zero, their energies agreed within 0.13 meV per atom in nine of ten, but about one magnetic run in fifty ended in another state."}, "notes": ["The hull is built from a list of measured and predicted phases of these elements, in the same method. Most of those were relaxed by a learned potential and then loosely by DFT, which in a few left the potential's cell as it was.", "In our tests the cohesive energies of 22 transition metals missed by 0.4 eV per atom on average, and a compound carries its elements' errors in proportion.", "The states at the Fermi level are averaged over about 0.1 eV.", "The formation energy is relative to fcc Pd (ferromagnetic in r²SCAN, unlike the real metal; the moments lower that metal by about 10 meV per Pd atom), tetragonal In and diamond Si."], "structure": {"origin_choice": 2, "cell": {"a": 3.57, "b": 6.098, "c": 6.413}, "sites": [["Pd", "4e", 0.25, 0.0043, 0.1888], ["In", "2a", 0.25, 0.25, 0.5651], ["Si", "2b", 0.25, 0.75, 0.9007]], "relaxed_in": "r²SCAN", "before_relaxation": {"source": "a calculated one from the Alexandria database", "space_group": "Pmmn", "origin_choice": 2, "cell": {"a": 3.58, "b": 6.201, "c": 6.484}, "sites": [["Pd", "4e", 0.25, 0.0041, 0.1883], ["In", "2a", 0.25, 0.25, 0.5636], ["Si", "2b", 0.25, 0.75, 0.9015]]}}, "values": {"formation_energy_eV_per_atom": -0.531, "energy_above_hull_meV_per_atom": 49, "cohesive_energy_eV_per_atom": 4.35, "band_gap_eV": 0.0, "states_at_fermi_level_per_eV_per_atom": 0.28, "unenhanced_sommerfeld_coefficient_mJ_per_K2_per_mol_of_atoms": 0.66, "density_g_per_cm3": 8.46, "volume_Å3_per_atom": 17.45, "magnetic_order": "none", "dimensions_of_bonding": 3, "is_polar": false, "nearest_neighbours_Å": {"Pd–Si": 2.4, "Pd–In": 2.84}, "neighbours": {"Pd": "3 Si (2 at 2.40 and 1 at 2.41 Å), 3 In at 2.84 Å and 3 Pd (1 at 3.00 and 2 at 3.01 Å)", "In": "6 Pd at 2.84 Å, 2 Si at 3.48 Å and 6 In (2 at 3.57 and 4 at 3.63 Å)", "Si": "6 Pd (4 at 2.40 and 2 at 2.41 Å) [distorted trigonal prism]"}, "shortest_distances_of_other_pairs_Å": {"Si–Si": 3.57}, "lowest_mixture_of_other_formulas": [{"formula": "Pd2Si", "space_group": "P-62m", "share_of_atoms": 0.5, "formation_energy_eV_per_atom": -0.683, "structure_is_from": "the Materials Project"}, {"formula": "Pd2In3", "space_group": "P-3m1", "share_of_atoms": 0.417, "formation_energy_eV_per_atom": -0.556, "structure_is_from": "the Materials Project"}, {"formula": "Si", "share_of_atoms": 0.083}], "energy_above_that_mixture_meV_per_atom": 42}, "notes_on_the_results": {"notes": ["DFT reaches this structure both by itself and after a learned potential has taken the relaxation's first steps. No distortion of lower symmetry was looked for, except any that an order of spins or orbitals brings, so the crystal may be unstable against one.", "The crystal lies 49 meV per atom above another structure of this formula, one built by analogy with a form of Pd₂InSb, in space group P2_1/c. That structure has a formation energy of −0.580 eV per atom and 16.8 Å³ per atom, and is listed with 16 atoms in its primitive cell. On its own mesh of k-points, that structure's gap is zero in r²SCAN.", "No lower state came from starting with parallel spins."]}, "run_times": {"relaxation_and_ground_state": ["The learned potential PET-MAD, first guess at the structure, which DFT may not use (8 atoms): 12 s on 4 vCPUs (AMD EPYC).", "r²SCAN single point, 6 runs (8 atoms): from 10 s (60 k-points, spin-polarised) to 24 s (600 k-points) on 4 vCPUs (Intel Xeon), summing to 96 s.", "r²SCAN relaxation, 3 runs (8 atoms): from 12 s (270 k-points, 5 steps) to 14 s (280 k-points, 8 steps) on 16 vCPUs (Intel Xeon), summing to 39 s.", "r²SCAN relaxation (8 atoms, 108 k-points, 6 steps): 16 s on 4 vCPUs (Intel Xeon).", "r²SCAN single point with band energies (8 atoms, 320 k-points, bands at 282 k-points): 10 s on 16 vCPUs (Intel Xeon).", "Together these used 21 vCPU-minutes."]}}